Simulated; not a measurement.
{"formula": "Zr7O8N4", "space_group": "P-1", "property": "Bader charges", "method": {"name": "r²SCAN, with Bader's analysis of the density", "program": "our DFT code", "known_error": "In our tests on over 100 crystals, our DFT code's and VASP's mean charges of an element differed by 0.01 e in the median, and by about 0.3 e at most, in perchlorates, where our DFT code's match a calculation with all the electrons."}, "notes": ["Sites are numbered by element in the order of the structure's list, and are given only where an element's atoms differ by 0.05 e or more.", "A Bader charge is not an oxidation state: in a salt it's usually smaller, and in an alloy it also counts how the atoms share the space.", "Our own script averages the atoms' charges, and gives any maximum of the density on a bond between two like atoms of a non-metal or metalloid to those atoms.", "The remaining notes are on the crystal's structure and ground state.", "The gap in r²SCAN is typically 20 to 30% too narrow, by our tests."], "structure": {"cell": {"a": 6.164, "b": 6.221, "c": 6.424, "alpha": 100.48, "beta": 99.8, "gamma": 99.23}, "sites": [["Zr", "1a", 0, 0, 0], ["Zr", "2i", 0.1584, 0.6138, 0.3226], ["Zr", "2i", 0.2797, 0.1271, 0.6182], ["Zr", "2i", 0.396, 0.6772, 0.8664], ["O", "2i", 0.0558, 0.6726, 0.8906], ["O", "2i", 0.1836, 0.4284, 0.5705], ["O", "2i", 0.3231, 0.0812, 0.9511], ["O", "2i", 0.4223, 0.8305, 0.5929], ["N", "2i", 0.0695, 0.9245, 0.317], ["N", "2i", 0.4334, 0.593, 0.1814]], "relaxed_in": "r²SCAN", "starting_structure": "a calculated one from the Materials Project"}, "values": {"mean_charges_e": {"Zr": 2.56, "O": -1.38, "N": -1.73}, "charges_of_unlike_sites_e": {"Zr1": 2.62, "Zr2": 2.54, "Zr3": 2.55, "Zr4": 2.57}, "mean_basin_volumes_Å3": {"Zr": 10.5, "O": 12.9, "N": 14.4}}, "ground_state": {"method": "r²SCAN", "program": "our DFT code", "energy_above_hull_meV_per_atom": 18, "magnetic_order": "none"}, "run_times": {"this_property": ["Our DFT code, r²SCAN single point with Bader charges (19 atoms, 180 k-points): 15 s on 16 vCPUs (Intel Xeon)."]}}